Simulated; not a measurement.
{"material": "amorphous Nb₆₇Ti₂₀Pb₁₃ oxide", "family": "optical oxide films and glasses", "design": {"base": "Nb", "second": "Pb", "second_percent": 13, "third": "Ti", "third_percent": 20, "fourth": null, "fourth_percent": 0}, "nominal_atomic_percent": {"Nb": 20.9, "O": 68.8, "Pb": 4.06, "Ti": 6.24}, "method": "One cell of this glass, which learned potentials quenched from the melt and DFT then relaxed. One cell's values scatter about the glass's. Springs kept the hot anions from pairing. So fast a quench leaves more disorder than a real glass has, and the composition may really crystallise or unmix. VASP then calculated the cells in r²SCAN+rVV10 at one k-point, without spin. A learned potential proposes how the ions follow a strain or a field, and directions in which it slides are pinned. That can leave one cell's modulus a fifth too high. The moduli are Voigt's averages, an upper bound. Neighbours are counted within 1.32 times the cation's usual distance to its three nearest anions, and their means are over the cations. The mean bond length averages each kind of bond's median. The formation energy is from the elements' crystals and molecules, with no correction. The electrons' responses are plain r²SCAN's. The spectrum is of independent electrons on a finer mesh, with the empty bands raised by HSE06's shift. Tauc's line is fitted where α is 30,000 to 200,000 per cm, and no gap is given where it ends well below the cells' lowest transitions. The index is at 633 nm, from ε∞ in a finite field, with that spectrum's dispersion.", "check_against_measurements": {"summary": "Against measurements on dense films and bulk glasses of oxides and oxynitrides, this method's mean error, and its root-mean-square error in a change, were: density 1% low and 5% (45 cases); Young's modulus 18% low and 21% (29 cases); index 1% high and 3% (34 cases); dielectric constant κ 3% low and 37% (76 cases); Tauc gap 13% low and 23% (31 cases, and 1 with no value). Over amorphous materials of all sorts, they were 1% high and 2% for 50 bond lengths, and 1% high and 13% for 53 coordination numbers. No formation energy or thermal conductivity was compared.", "properties": {"density": {"bar": "met", "least_change_taken_as_resolved": "12%"}, "Young's modulus": {"bar": "missed, with an error in a change of 21% (23% among films), against a bar of 11% and 64% for predicting no change", "least_change_taken_as_resolved": "26%"}, "refractive index": {"bar": "missed, with an error in a change of 4.1% among films, against a bar of 3.5% and 19% for predicting no change", "least_change_taken_as_resolved": "7%"}, "dielectric constant κ": {"bar": "missed, with an error in a change of 37% (45% among films), against a bar of 15% and 90% for predicting no change", "least_change_taken_as_resolved": "57%"}, "Tauc gap": {"bar": "missed, with an error in a change of 23%, against a bar of 9% and 39% for predicting no change", "least_change_taken_as_resolved": "26%"}, "mean bond length": {"bar": "missed, with an error in a change of 2.7% among films, against a bar of 2% and 22% for predicting no change", "least_change_taken_as_resolved": "4%"}, "mean coordination number": {"bar": "missed, with an error in a change of 13% (15% among films), against a bar of 10% and 69% for predicting no change", "least_change_taken_as_resolved": "17%"}}}, "atoms_in_the_cell": {"Nb": 20, "O": 68, "Pb": 4, "Ti": 7}, "density_g_per_cm3": 4.823, "youngs_modulus_gpa": 81.159, "mean_coordination": 5.742, "mean_bond_length_angstrom": 2.056, "formation_energy_ev_per_atom": -2.84, "bulk_modulus_gpa": 54.718, "shear_modulus_gpa": 32.391, "failures": [], "structure_from_the_learned_potential": {"cubic_cell_side_angstrom": 11.196, "positions_angstrom": {"Nb": [[10.479, 0.266, 6.25], [1.182, 3.087, 7.014], [1.218, 1.634, 3.969], [8.839, 2.466, 8.316], [7.623, 10.059, 0.148], [0.511, 9.096, 7.99], [6.446, 7.573, 5.564], [1.998, 9.388, 2.539], [8.812, 2.541, 3.984], [10.393, 5.761, 8.805], [7.184, 11.114, 6.036], [5.467, 4.771, 10.776], [6.04, 0.608, 9.406], [2.9, 9.769, 10.012], [8.927, 6.371, 0.78], [8.508, 5.106, 5.709], [2.308, 6.385, 8.916], [2.866, 2.478, 10.217], [5.227, 10.049, 3.191], [0.254, 0.598, 9.99]], "O": [[8.264, 7.029, 5.123], [5.38, 3.407, 1.049], [6.999, 9.217, 6.476], [9.93, 4.185, 4.772], [5.223, 3.31, 3.457], [0.65, 9.65, 10.103], [0.746, 5.861, 9.939], [5.769, 7.131, 7.42], [4.525, 3.988, 6.149], [8.743, 0.788, 7.178], [6.101, 0.495, 7.455], [9.744, 1.44, 9.704], [3.628, 5.531, 7.95], [4.576, 1.786, 9.737], [7.21, 2.191, 9.13], [4.569, 7.289, 5.034], [3.144, 2.049, 3.656], [4.522, 8.19, 2.291], [9.731, 3.979, 9.046], [11.102, 11.037, 8.157], [7.281, 7.994, 11.101], [0.013, 9.605, 6.224], [5.145, 6.476, 0.075], [5.816, 10.993, 4.73], [3.471, 10.007, 3.749], [2.366, 9.681, 8.209], [6.298, 9.519, 1.524], [9.0, 10.538, 5.294], [8.942, 10.057, 1.579], [0.768, 4.756, 7.656], [3.158, 5.126, 3.67], [9.563, 5.86, 7.059], [1.157, 0.977, 5.82], [7.838, 7.104, 2.185], [1.785, 3.452, 5.222], [10.69, 2.24, 7.2], [10.342, 1.429, 4.544], [1.37, 0.081, 3.088], [0.178, 9.206, 2.297], [6.545, 5.503, 5.831], [9.278, 9.755, 10.363], [7.731, 4.278, 3.766], [2.59, 9.594, 0.827], [8.594, 2.146, 2.258], [8.155, 3.614, 6.808], [3.019, 7.741, 9.938], [0.445, 2.924, 2.771], [3.584, 4.302, 10.371], [0.912, 2.455, 10.235], [2.167, 7.618, 3.246], [6.911, 0.591, 11.175], [11.068, 0.25, 0.559], [5.531, 5.975, 2.677], [10.411, 7.837, 8.524], [2.274, 0.47, 10.011], [6.07, 4.767, 8.983], [8.99, 6.115, 10.043], [6.531, 8.69, 3.961], [7.575, 1.579, 4.882], [10.201, 7.693, 0.681], [5.083, 0.509, 2.188], [3.027, 2.178, 0.887], [7.211, 4.953, 0.718], [4.587, 10.393, 9.957], [7.005, 10.105, 9.378], [2.498, 2.568, 8.148], [9.972, 5.118, 1.636], [1.551, 7.393, 7.608]], "Pb": [[9.186, 8.822, 3.645], [7.745, 8.073, 8.712], [10.211, 2.879, 0.761], [0.457, 5.11, 3.448]], "Ti": [[4.363, 2.127, 2.14], [3.857, 6.841, 3.48], [3.725, 3.685, 4.627], [10.5, 9.556, 0.535], [6.429, 4.435, 2.468], [6.149, 7.568, 1.421], [5.339, 5.301, 7.353]]}}, "structure_relaxed_by_dft": {"cubic_cell_side_angstrom": 11.226, "positions_angstrom": {"Nb": [[10.509, 0.285, 6.285], [1.176, 3.105, 7.023], [1.233, 1.639, 3.985], [8.858, 2.47, 8.345], [7.626, 10.077, 0.141], [0.514, 9.136, 8.036], [6.467, 7.593, 5.584], [1.994, 9.425, 2.537], [8.841, 2.548, 4.002], [10.431, 5.772, 8.818], [7.212, 11.15, 6.041], [5.478, 4.783, 10.803], [6.052, 0.609, 9.425], [2.913, 9.805, 10.051], [8.954, 6.379, 0.787], [8.517, 5.115, 5.724], [2.333, 6.416, 8.96], [2.873, 2.484, 10.239], [5.242, 10.065, 3.189], [0.259, 0.607, 10.024]], "O": [[8.287, 7.048, 5.145], [5.42, 3.414, 1.044], [7.01, 9.251, 6.485], [9.952, 4.199, 4.781], [5.23, 3.315, 3.454], [0.648, 9.672, 10.119], [0.771, 5.846, 9.948], [5.768, 7.148, 7.436], [4.516, 4.031, 6.147], [8.777, 0.781, 7.23], [6.14, 0.505, 7.478], [9.775, 1.459, 9.745], [3.632, 5.519, 8.003], [4.577, 1.787, 9.737], [7.232, 2.195, 9.173], [4.592, 7.286, 5.031], [3.147, 2.057, 3.643], [4.559, 8.2, 2.292], [9.739, 4.001, 9.069], [11.122, 11.073, 8.199], [7.298, 8.008, 11.123], [0.022, 9.674, 6.261], [5.155, 6.491, 0.075], [5.866, 11.002, 4.717], [3.492, 10.027, 3.748], [2.368, 9.706, 8.238], [6.326, 9.53, 1.524], [9.019, 10.577, 5.325], [8.96, 10.095, 1.559], [0.727, 4.777, 7.637], [3.162, 5.128, 3.647], [9.547, 5.874, 7.1], [1.155, 1.014, 5.855], [7.868, 7.136, 2.191], [1.791, 3.461, 5.225], [10.719, 2.246, 7.248], [10.37, 1.427, 4.573], [1.362, 0.063, 3.124], [0.185, 9.231, 2.284], [6.567, 5.518, 5.853], [9.295, 9.751, 10.378], [7.736, 4.278, 3.792], [2.606, 9.656, 0.825], [8.621, 2.149, 2.278], [8.194, 3.61, 6.829], [3.039, 7.783, 9.972], [0.444, 2.909, 2.787], [3.604, 4.309, 10.431], [0.914, 2.472, 10.286], [2.194, 7.655, 3.245], [6.908, 0.584, 11.207], [11.092, 0.242, 0.556], [5.554, 5.979, 2.688], [10.451, 7.855, 8.536], [2.268, 0.478, 10.02], [6.081, 4.795, 9.01], [9.046, 6.141, 10.082], [6.555, 8.692, 3.968], [7.603, 1.594, 4.92], [10.218, 7.718, 0.697], [5.1, 0.501, 2.186], [3.052, 2.177, 0.88], [7.238, 4.992, 0.729], [4.603, 10.431, 9.973], [7.015, 10.127, 9.412], [2.484, 2.615, 8.183], [10.012, 5.135, 1.641], [1.573, 7.422, 7.655]], "Pb": [[9.167, 8.831, 3.653], [7.782, 8.082, 8.736], [10.216, 2.891, 0.735], [0.474, 5.112, 3.452]], "Ti": [[4.389, 2.124, 2.135], [3.872, 6.851, 3.476], [3.728, 3.7, 4.623], [10.504, 9.575, 0.527], [6.449, 4.44, 2.472], [6.173, 7.569, 1.417], [5.343, 5.323, 7.377]]}}, "run_times": ["melt and quench on the learned potential PET-MAD-S 1.6, 6 runs (96 to 103 atoms): 8,504 to 9,189 s each on 4 vCPUs (AMD EPYC).", "r²SCAN+rVV10 relaxation in VASP, 6 runs (96 to 103 atoms): 462 to 1,711 s each on 16 vCPUs (AMD EPYC, Intel Xeon).", "r²SCAN response to a field in VASP, 4 runs (96 to 103 atoms): 1,739 to 5,311 s each on 16 vCPUs (AMD EPYC, Intel Xeon).", "r²SCAN response to a field in VASP (again, by damped steps, as the Born charges had missed their sum rule), 4 runs (96 to 103 atoms): 4,152 to 8,467 s each on 16 vCPUs (AMD EPYC).", "r²SCAN+rVV10 force constants in VASP, 4 runs (96 to 103 atoms): 740 to 1,270 s each on 16 vCPUs (AMD EPYC, Intel Xeon).", "r²SCAN+rVV10 elastic constants in VASP, 5 runs (96 to 103 atoms): 1,088 to 2,005 s each on 16 vCPUs (AMD EPYC, Intel Xeon).", "HSE06 levels in VASP, 4 runs (96 to 103 atoms): 220 to 487 s each on 16 vCPUs (AMD EPYC, Intel Xeon).", "r²SCAN optical spectrum in VASP, 4 runs (96 to 103 atoms): 785 to 1,109 s each on 16 vCPUs (AMD EPYC, Intel Xeon).", "r²SCAN+rVV10 elastic constants in VASP, with no result: 1,892 s on 16 vCPUs (AMD EPYC)."]}